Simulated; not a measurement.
{"series": "Core levels after adsorption of Ru(EtCp)2 on bare silicides and aluminides", "what_changes": "the compound", "about": "These values are gathered from the members' own records, and the series may have further members that aren't given here. A pair of members is compared in the methods that have both. The methods disagree on it if two put it in opposite orders, each by more than any stated margin, and it's otherwise too close to tell if one is within that margin. Signs are counted likewise. A percentage is null where the mean size is within the margin. Agreement between methods doesn't show that they're right.", "quantities": [{"quantity": "Ru 3d5/2 binding energy from the Fermi level, in eV", "methods_and_checks": ["Plane-wave PAW DFT in VASP 6.6.1, as the difference of total energies with and without a core hole, corrected on a surface for the hole's periodic images. Each functional takes the same structure, which r²SCAN+rVV10 in our DFT code relaxed, mostly from a learned potential's proposal. Each element's binding energies are tied to one measured line, so the functionals' agreement on their size shows little, and it's their changes between members that test them. The runs have a frozen core, and on our test molecules r²SCAN's 2p shifts of Al, Si, P and S were on average 6 to 7% larger than all-electron PySCF's, by up to 0.6 eV, and some metals' were off by as large a share or more. A small shift whose initial- and final-state parts nearly cancel can be off by a larger one. A member with unlike atoms of an element gives the sort that its note names. Unless the quantity names an element, that atom can be of another element from one member to the next, as the one that binds comes first. Outside metals each face has its own zero, its vacuum level, so a change of binding energy between faces includes that of their potentials, and spectra wouldn't show it as it stands. Members can differ in their site and coverage, and their own records have the known errors."], "members": [{"member": "bare NiSi(010), in the setting Pnma, whose b is the shortest axis", "note": "3d5/2 of Ru in Ru(EtCp)2, bonded to H and 6 C, and to 2 Si and Ni of the surface; its own record has a doubt; its sort is unchecked against measurements", "r²SCAN": 280.06, "RPBE": 280.01, "PBEsol": 279.96}, {"member": "bare NiAl(110)", "note": "3d5/2 of Ru in Ru(EtCp)2 (which has no bond to the surface), bonded to 10 C; its own record has a doubt; its sort is unchecked against measurements. With a hole in every cell the work function is under 2 eV, so the species probably draws too many electrons.", "r²SCAN": 280.16, "RPBE": 280.16, "PBEsol": 280.08}, {"member": "bare RuAl(110)", "note": "3d5/2 of Ru in Ru(EtCp)2, bonded to 7 C, and to 2 Al and 2 Ru of the surface; its own record has a doubt; its sort is unchecked against measurements", "r²SCAN": 279.68, "RPBE": 279.67, "PBEsol": 279.64}], "agreement": {"margin": 0.1, "all methods": {"on_each_member's_sign": {"agree": 3, "disagree": 0}, "on_each_pair's_order": {"agree": 2, "disagree": 0, "too_close_to_tell": 1}}, "RPBE against r²SCAN": {"on_each_member's_sign": {"agree": 3, "disagree": 0}, "on_each_pair's_order": {"agree": 2, "disagree": 0, "too_close_to_tell": 1}, "mean_difference": -0.02, "mean_absolute_difference_as_percent_of_the_mean_size": 0.0, "mean_absolute_difference_in_changes_between_members_as_percent_of_their_mean_size": 10.4}, "PBEsol against r²SCAN": {"on_each_member's_sign": {"agree": 3, "disagree": 0}, "on_each_pair's_order": {"agree": 2, "disagree": 0, "too_close_to_tell": 1}, "mean_difference": -0.0733, "mean_absolute_difference_as_percent_of_the_mean_size": 0.0, "mean_absolute_difference_in_changes_between_members_as_percent_of_their_mean_size": 12.5}}}, {"quantity": "shift from free Ru(EtCp)2's Ru bonded to 10 C, in eV", "methods_and_checks": ["Plane-wave PAW DFT in VASP 6.6.1, as the difference of total energies with and without a core hole, corrected on a surface for the hole's periodic images. Each functional takes the same structure, which r²SCAN+rVV10 in our DFT code relaxed, mostly from a learned potential's proposal. Each element's binding energies are tied to one measured line, so the functionals' agreement on their size shows little, and it's their changes between members that test them. The runs have a frozen core, and on our test molecules r²SCAN's 2p shifts of Al, Si, P and S were on average 6 to 7% larger than all-electron PySCF's, by up to 0.6 eV, and some metals' were off by as large a share or more. A small shift whose initial- and final-state parts nearly cancel can be off by a larger one. A member with unlike atoms of an element gives the sort that its note names. Unless the quantity names an element, that atom can be of another element from one member to the next, as the one that binds comes first. Outside metals each face has its own zero, its vacuum level, so a change of binding energy between faces includes that of their potentials, and spectra wouldn't show it as it stands. Members can differ in their site and coverage, and their own records have the known errors."], "members": [{"member": "bare NiSi(010), in the setting Pnma, whose b is the shortest axis", "note": "3d5/2 of Ru in Ru(EtCp)2, bonded to H and 6 C, and to 2 Si and Ni of the surface; counted from free Ru(EtCp)2's Ru bonded to 10 C; its own record has a doubt; its sort is unchecked against measurements", "r²SCAN": -0.71, "RPBE": -0.82, "PBEsol": -0.73}, {"member": "bare NiAl(110)", "note": "3d5/2 of Ru in Ru(EtCp)2 (which has no bond to the surface), bonded to 10 C; counted from free Ru(EtCp)2's Ru bonded to 10 C; its own record has a doubt; its sort is unchecked against measurements. With a hole in every cell the work function is under 2 eV, so the species probably draws too many electrons.", "r²SCAN": -0.5, "RPBE": -0.6, "PBEsol": -0.53}, {"member": "bare RuAl(110)", "note": "3d5/2 of Ru in Ru(EtCp)2, bonded to 7 C, and to 2 Al and 2 Ru of the surface; counted from free Ru(EtCp)2's Ru bonded to 10 C; its own record has a doubt; its sort is unchecked against measurements", "r²SCAN": -1.06, "RPBE": -1.12, "PBEsol": -0.99}], "agreement": {"margin": 0.1, "all methods": {"on_each_member's_sign": {"agree": 3, "disagree": 0}, "on_each_pair's_order": {"agree": 3, "disagree": 0}}, "RPBE against r²SCAN": {"on_each_member's_sign": {"agree": 3, "disagree": 0}, "on_each_pair's_order": {"agree": 3, "disagree": 0}, "mean_difference": -0.09, "mean_absolute_difference_as_percent_of_the_mean_size": 11.9, "mean_absolute_difference_in_changes_between_members_as_percent_of_their_mean_size": 8.9}, "PBEsol against r²SCAN": {"on_each_member's_sign": {"agree": 3, "disagree": 0}, "on_each_pair's_order": {"agree": 3, "disagree": 0}, "mean_difference": 0.00667, "mean_absolute_difference_as_percent_of_the_mean_size": 5.3, "mean_absolute_difference_in_changes_between_members_as_percent_of_their_mean_size": 17.9}}}, {"quantity": "C 1s binding energy from the Fermi level, in eV", "methods_and_checks": ["Plane-wave PAW DFT in VASP 6.6.1, as the difference of total energies with and without a core hole, corrected on a surface for the hole's periodic images. Each functional takes the same structure, which r²SCAN+rVV10 in our DFT code relaxed, mostly from a learned potential's proposal. Each element's binding energies are tied to one measured line, so the functionals' agreement on their size shows little, and it's their changes between members that test them. The runs have a frozen core, and on our test molecules r²SCAN's 2p shifts of Al, Si, P and S were on average 6 to 7% larger than all-electron PySCF's, by up to 0.6 eV, and some metals' were off by as large a share or more. A small shift whose initial- and final-state parts nearly cancel can be off by a larger one. A member with unlike atoms of an element gives the sort that its note names. Unless the quantity names an element, that atom can be of another element from one member to the next, as the one that binds comes first. Outside metals each face has its own zero, its vacuum level, so a change of binding energy between faces includes that of their potentials, and spectra wouldn't show it as it stands. Members can differ in their site and coverage, and their own records have the known errors."], "members": [{"member": "bare NiSi(010), in the setting Pnma, whose b is the shortest axis", "note": "1s of C in Ru(EtCp)2, bonded to H, 2 C and Ru, and to Ni of the surface; its own record has a doubt; its sort is unchecked against measurements", "r²SCAN": 284.6, "RPBE": 284.6, "PBEsol": 284.73}, {"member": "bare NiAl(110)", "note": "1s of C in Ru(EtCp)2 (which has no bond to the surface), bonded to H, 2 C and Ru; its own record has a doubt; its sort is unchecked against measurements. With a hole in every cell the work function is under 2 eV, so the species probably draws too many electrons.", "r²SCAN": 284.2, "RPBE": 284.26, "PBEsol": 284.32}, {"member": "bare RuAl(110)", "note": "1s of C in Ru(EtCp)2, bonded to H and 2 C, and to 2 Ru of the surface; its own record has a doubt; its sort is unchecked against measurements", "r²SCAN": 284.58, "RPBE": 284.62, "PBEsol": 284.75}], "agreement": {"margin": 0.1, "all methods": {"on_each_member's_sign": {"agree": 3, "disagree": 0}, "on_each_pair's_order": {"agree": 2, "disagree": 0, "too_close_to_tell": 1}}, "RPBE against r²SCAN": {"on_each_member's_sign": {"agree": 3, "disagree": 0}, "on_each_pair's_order": {"agree": 2, "disagree": 0, "too_close_to_tell": 1}, "mean_difference": 0.0333, "mean_absolute_difference_as_percent_of_the_mean_size": 0.0, "mean_absolute_difference_in_changes_between_members_as_percent_of_their_mean_size": 15.0}, "PBEsol against r²SCAN": {"on_each_member's_sign": {"agree": 3, "disagree": 0}, "on_each_pair's_order": {"agree": 2, "disagree": 0, "too_close_to_tell": 1}, "mean_difference": 0.14, "mean_absolute_difference_as_percent_of_the_mean_size": 0.0, "mean_absolute_difference_in_changes_between_members_as_percent_of_their_mean_size": 12.5}}}, {"quantity": "shift from free Ru(EtCp)2's C bonded to H, 2 C and Ru, in eV", "methods_and_checks": ["Plane-wave PAW DFT in VASP 6.6.1, as the difference of total energies with and without a core hole, corrected on a surface for the hole's periodic images. Each functional takes the same structure, which r²SCAN+rVV10 in our DFT code relaxed, mostly from a learned potential's proposal. Each element's binding energies are tied to one measured line, so the functionals' agreement on their size shows little, and it's their changes between members that test them. The runs have a frozen core, and on our test molecules r²SCAN's 2p shifts of Al, Si, P and S were on average 6 to 7% larger than all-electron PySCF's, by up to 0.6 eV, and some metals' were off by as large a share or more. A small shift whose initial- and final-state parts nearly cancel can be off by a larger one. A member with unlike atoms of an element gives the sort that its note names. Unless the quantity names an element, that atom can be of another element from one member to the next, as the one that binds comes first. Outside metals each face has its own zero, its vacuum level, so a change of binding energy between faces includes that of their potentials, and spectra wouldn't show it as it stands. Members can differ in their site and coverage, and their own records have the known errors."], "members": [{"member": "bare NiSi(010), in the setting Pnma, whose b is the shortest axis", "note": "1s of C in Ru(EtCp)2, bonded to H, 2 C and Ru, and to Ni of the surface; counted from free Ru(EtCp)2's C bonded to H, 2 C and Ru (the one at 289.87 eV in r²SCAN, 1.43, 1.43 and 2.18 Å from its heavy neighbours); its own record has a doubt; its sort is unchecked against measurements", "r²SCAN": -0.55, "RPBE": -0.66, "PBEsol": -0.54}, {"member": "bare NiAl(110)", "note": "1s of C in Ru(EtCp)2 (which has no bond to the surface), bonded to H, 2 C and Ru; counted from free Ru(EtCp)2's C bonded to H, 2 C and Ru (the mean of 8 such atoms, at 289.82 eV in r²SCAN, which lie from 289.76 to 289.88); its own record has a doubt; its sort is unchecked against measurements. With a hole in every cell the work function is under 2 eV, so the species probably draws too many electrons.", "r²SCAN": -0.79, "RPBE": -0.87, "PBEsol": -0.82}, {"member": "bare RuAl(110)", "note": "1s of C in Ru(EtCp)2, bonded to H and 2 C, and to 2 Ru of the surface; counted from free Ru(EtCp)2's C bonded to H, 2 C and Ru (the one at 289.87 eV in r²SCAN, 1.43, 1.43 and 2.18 Å from its heavy neighbours); its own record has a doubt; its sort is unchecked against measurements", "r²SCAN": -0.54, "RPBE": -0.59, "PBEsol": -0.45}], "agreement": {"margin": 0.1, "all methods": {"on_each_member's_sign": {"agree": 3, "disagree": 0}, "on_each_pair's_order": {"agree": 2, "disagree": 0, "too_close_to_tell": 1}}, "RPBE against r²SCAN": {"on_each_member's_sign": {"agree": 3, "disagree": 0}, "on_each_pair's_order": {"agree": 2, "disagree": 0, "too_close_to_tell": 1}, "mean_difference": -0.08, "mean_absolute_difference_as_percent_of_the_mean_size": 12.8, "mean_absolute_difference_in_changes_between_members_as_percent_of_their_mean_size": 24.0}, "PBEsol against r²SCAN": {"on_each_member's_sign": {"agree": 3, "disagree": 0}, "on_each_pair's_order": {"agree": 2, "disagree": 0, "too_close_to_tell": 1}, "mean_difference": 0.0233, "mean_absolute_difference_as_percent_of_the_mean_size": 6.9, "mean_absolute_difference_in_changes_between_members_as_percent_of_their_mean_size": 48.0}}}, {"quantity": "shift from free Ru(EtCp)2's C bonded to 3 C and Ru, in eV", "methods_and_checks": ["Plane-wave PAW DFT in VASP 6.6.1, as the difference of total energies with and without a core hole, corrected on a surface for the hole's periodic images. Each functional takes the same structure, which r²SCAN+rVV10 in our DFT code relaxed, mostly from a learned potential's proposal. Each element's binding energies are tied to one measured line, so the functionals' agreement on their size shows little, and it's their changes between members that test them. The runs have a frozen core, and on our test molecules r²SCAN's 2p shifts of Al, Si, P and S were on average 6 to 7% larger than all-electron PySCF's, by up to 0.6 eV, and some metals' were off by as large a share or more. A small shift whose initial- and final-state parts nearly cancel can be off by a larger one. A member with unlike atoms of an element gives the sort that its note names. Unless the quantity names an element, that atom can be of another element from one member to the next, as the one that binds comes first. Outside metals each face has its own zero, its vacuum level, so a change of binding energy between faces includes that of their potentials, and spectra wouldn't show it as it stands. Members can differ in their site and coverage, and their own records have the known errors."], "members": [{"member": "bare NiSi(010), in the setting Pnma, whose b is the shortest axis", "note": "1s of C in Ru(EtCp)2, bonded to 3 C and Ru; counted from free Ru(EtCp)2's C bonded to 3 C and Ru; its own record has a doubt; its sort is unchecked against measurements", "r²SCAN": -0.49, "RPBE": -0.61, "PBEsol": -0.54}, {"member": "bare NiAl(110)", "note": "1s of C in Ru(EtCp)2 (which has no bond to the surface), bonded to 3 C and Ru; counted from free Ru(EtCp)2's C bonded to 3 C and Ru; its own record has a doubt; its sort is unchecked against measurements. With a hole in every cell the work function is under 2 eV, so the species probably draws too many electrons.", "r²SCAN": -0.49, "RPBE": -0.56, "PBEsol": -0.51}, {"member": "bare RuAl(110)", "note": "1s of C in Ru(EtCp)2, bonded to 3 C, and to Ru of the surface; counted from free Ru(EtCp)2's C bonded to 3 C and Ru; its own record has a doubt; its sort is unchecked against measurements", "r²SCAN": -0.87, "RPBE": -0.95, "PBEsol": -0.81}], "agreement": {"margin": 0.1, "all methods": {"on_each_member's_sign": {"agree": 3, "disagree": 0}, "on_each_pair's_order": {"agree": 2, "disagree": 0, "too_close_to_tell": 1}}, "RPBE against r²SCAN": {"on_each_member's_sign": {"agree": 3, "disagree": 0}, "on_each_pair's_order": {"agree": 2, "disagree": 0, "too_close_to_tell": 1}, "mean_difference": -0.09, "mean_absolute_difference_as_percent_of_the_mean_size": 14.6, "mean_absolute_difference_in_changes_between_members_as_percent_of_their_mean_size": 13.2}, "PBEsol against r²SCAN": {"on_each_member's_sign": {"agree": 3, "disagree": 0}, "on_each_pair's_order": {"agree": 2, "disagree": 0, "too_close_to_tell": 1}, "mean_difference": -0.00333, "mean_absolute_difference_as_percent_of_the_mean_size": 7.0, "mean_absolute_difference_in_changes_between_members_as_percent_of_their_mean_size": 28.9}}}, {"quantity": "shift from the substrate's own line, of a surface atom that the species has changed, in eV", "methods_and_checks": ["Plane-wave PAW DFT in VASP 6.6.1, as the difference of total energies with and without a core hole, corrected on a surface for the hole's periodic images. Each functional takes the same structure, which r²SCAN+rVV10 in our DFT code relaxed, mostly from a learned potential's proposal. Each element's binding energies are tied to one measured line, so the functionals' agreement on their size shows little, and it's their changes between members that test them. The runs have a frozen core, and on our test molecules r²SCAN's 2p shifts of Al, Si, P and S were on average 6 to 7% larger than all-electron PySCF's, by up to 0.6 eV, and some metals' were off by as large a share or more. A small shift whose initial- and final-state parts nearly cancel can be off by a larger one. A member with unlike atoms of an element gives the sort that its note names. Unless the quantity names an element, that atom can be of another element from one member to the next, as the one that binds comes first. Outside metals each face has its own zero, its vacuum level, so a change of binding energy between faces includes that of their potentials, and spectra wouldn't show it as it stands. Members can differ in their site and coverage, and their own records have the known errors."], "members": [{"member": "bare NiSi(010), in the setting Pnma, whose b is the shortest axis", "note": "2p3/2 of surface Ni bonded to 4 Si, and to 2 C of the species; its own record has a doubt; its sort is unchecked against measurements", "r²SCAN": -0.76, "RPBE": -0.73, "PBEsol": -0.71}, {"member": "bare RuAl(110)", "note": "3d5/2 of surface Ru bonded to 6 Al and 4 Ru, and to 3 C and Ru of the species; its own record has a doubt; its sort is unchecked against measurements", "r²SCAN": 0.79, "RPBE": 0.75, "PBEsol": 0.76}], "agreement": {"margin": 0.1, "all methods": {"on_each_member's_sign": {"agree": 2, "disagree": 0}, "on_each_pair's_order": {"agree": 1, "disagree": 0}}, "RPBE against r²SCAN": {"on_each_member's_sign": {"agree": 2, "disagree": 0}, "on_each_pair's_order": {"agree": 1, "disagree": 0}, "mean_difference": -0.005, "mean_absolute_difference_as_percent_of_the_mean_size": 4.5, "mean_absolute_difference_in_changes_between_members_as_percent_of_their_mean_size": 4.5}, "PBEsol against r²SCAN": {"on_each_member's_sign": {"agree": 2, "disagree": 0}, "on_each_pair's_order": {"agree": 1, "disagree": 0}, "mean_difference": 0.01, "mean_absolute_difference_as_percent_of_the_mean_size": 5.2, "mean_absolute_difference_in_changes_between_members_as_percent_of_their_mean_size": 5.2}}}, {"quantity": "shift from free Ru(EtCp)2's C bonded to 2 H and 2 C, in eV", "methods_and_checks": ["Plane-wave PAW DFT in VASP 6.6.1, as the difference of total energies with and without a core hole, corrected on a surface for the hole's periodic images. Each functional takes the same structure, which r²SCAN+rVV10 in our DFT code relaxed, mostly from a learned potential's proposal. Each element's binding energies are tied to one measured line, so the functionals' agreement on their size shows little, and it's their changes between members that test them. The runs have a frozen core, and on our test molecules r²SCAN's 2p shifts of Al, Si, P and S were on average 6 to 7% larger than all-electron PySCF's, by up to 0.6 eV, and some metals' were off by as large a share or more. A small shift whose initial- and final-state parts nearly cancel can be off by a larger one. A member with unlike atoms of an element gives the sort that its note names. Unless the quantity names an element, that atom can be of another element from one member to the next, as the one that binds comes first. Outside metals each face has its own zero, its vacuum level, so a change of binding energy between faces includes that of their potentials, and spectra wouldn't show it as it stands. Members can differ in their site and coverage, and their own records have the known errors."], "members": [{"member": "bare NiAl(110)", "note": "1s of C in Ru(EtCp)2 (which has no bond to the surface), bonded to 2 H and 2 C; counted from free Ru(EtCp)2's C bonded to 2 H and 2 C; its own record has a doubt; its sort is unchecked against measurements. With a hole in every cell the work function is under 2 eV, so the species probably draws too many electrons.", "r²SCAN": -0.37, "RPBE": -0.4, "PBEsol": -0.38}, {"member": "bare RuAl(110)", "note": "1s of C in Ru(EtCp)2, bonded to 2 H and 2 C; the mean of 1 at -0.54 and 1 at -0.54 in r²SCAN; counted from free Ru(EtCp)2's C bonded to 2 H and 2 C; its own record has a doubt; its sort is unchecked against measurements", "r²SCAN": -0.54, "RPBE": -0.67, "PBEsol": -0.55}], "agreement": {"margin": 0.1, "all methods": {"on_each_member's_sign": {"agree": 2, "disagree": 0}, "on_each_pair's_order": {"agree": 1, "disagree": 0}}, "RPBE against r²SCAN": {"on_each_member's_sign": {"agree": 2, "disagree": 0}, "on_each_pair's_order": {"agree": 1, "disagree": 0}, "mean_difference": -0.08, "mean_absolute_difference_as_percent_of_the_mean_size": 17.6, "mean_absolute_difference_in_changes_between_members_as_percent_of_their_mean_size": 58.8}, "PBEsol against r²SCAN": {"on_each_member's_sign": {"agree": 2, "disagree": 0}, "on_each_pair's_order": {"agree": 1, "disagree": 0}, "mean_difference": -0.01, "mean_absolute_difference_as_percent_of_the_mean_size": 2.2, "mean_absolute_difference_in_changes_between_members_as_percent_of_their_mean_size": 0.0}}}]}